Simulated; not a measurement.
{"material": "IrSn on 3C-SiC(001)", "family": "contacts to silicon carbide", "design": {"semiconductor": "3C-SiC", "face": "(001)", "contact": "IrSn"}, "name": "IrSn on 3C-SiC(001)", "semiconductor": "3C-SiC", "semiconductor_face": "(001)", "contact": "IrSn", "contact_structure": "relaxed from COD 1522618", "contact_space_group": "P6_3/mmc", "spin": "none, so any magnetic order is left out", "terminating_element": null, "segregated_element": null, "method": "Periodic cells of alternating semiconductor and contact, each with two interfaces and its own orientation of the contact, which takes the strain. The learned potential PET-MAD chose each cell's endings and arrangement. Our DFT code then relaxed all but the semiconductor's middle in r²SCAN (PAW, 480 eV). A barrier joins r²SCAN's Fermi level to the bulk's HSE06 band edges through the electrostatic potential in that middle, with spin–orbit coupling in the valence edge. It and the interface energy are means of the cell's two interfaces. The interface energy is against the bulk semiconductor and the strained contact, whose strain energy is the learned potential's, at the chemical potentials given, which are in the middle of any range that is left free, and against the pure element for any added atoms. That with no reservoir has each cell at the potentials that favour it least, of those that the two crystals allow. A relaxation has settled once its forces are under 0.12 eV/Å and the next step promises under 0.03 eV, or once they are under 0.35 eV/Å and two steps have gained under 0.03 eV.", "check_against_measurements": {"summary": "This method failed its comparison with measurements on such contacts. Against 8 published barriers of cleanly laid or reacted contacts on bare 6H-SiC, it was 0.39 eV off (root mean square), and 0.18 eV too high on average. Seven more, on oxygen-covered 3C-SiC, were 0.71 eV too low. Over all 15, the difference between two contacts was 0.51 eV off, which is worse than the 0.41 eV of predicting none, and had the right sign in only 12 of 23 pairs that differ by 0.2 eV or more. Most compounds, and interface energies, are unchecked. The calculated gaps are 0.11 to 0.14 eV under the measured ones in Hara's thesis (Kyoto University). So these values are this method's, and aren't known to be a real contact's.", "properties": {}}, "notes": ["with one cell, the barrier is that of the arrangement found, and another search could give a different one", "every interface is clean and at 0 K; the search lets the outer 3 to 4 Å of each crystal mix, which for a reactive metal can take up most or all of the contact, as that may be only 11 Å thick", "the search is short and can miss the lowest arrangement, and the barriers have no image lowering or band bending", "the k-mesh is shifted to leave out the zone's centre, so states at a band's very edge aren't sampled; a negative barrier means that the Fermi level lies in the band, and its size is rough", "VASP supplied the band edges' small steps from the k-mesh to the true extrema, and the spin–orbit shift"], "electron_barrier_eV": 0.94, "hole_barrier_eV": 1.28, "hse06_band_gap_eV": 2.22, "interface_energy_J_per_m2": 1.11, "interface_energy_with_no_reservoir_J_per_m2": 1.51, "values_are": "means over the cells", "cells_without_a_result": 0, "barrier_standard_error_eV": 0.27, "barrier_standard_error_is": "from the 0.27 eV by which such a contact's cells usually scatter", "chemical_potentials_against_the_elements_eV": {"Si": -0.36, "C": -0.36, "Ir": -0.32, "Sn": -0.32}, "cells": [{"contact_face": "(10-11)", "contact_strains_percent": [2.9, -6.9], "area_angstrom2": 75.8, "formula": "C72Ir26Si81Sn24", "electron_barrier_eV": 0.94, "hole_barrier_eV": 1.28, "interface_energy_J_per_m2": 1.11, "rough_electron_barriers_at_the_semiconductors_upper_and_lower_faces_from_the_field_in_its_middle_eV": [0.72, 1.17], "k_mesh": [4, 4, 1], "largest_force_eV_per_angstrom": 0.1, "relaxation_settled": true, "thickest_mixed_layer_angstrom": 0.0, "contact_atoms": 50, "contact_atoms_over_3.6_angstrom_from_the_semiconductors": 29, "structure_from_the_learned_potential": {"lattice_angstrom": [[6.157, 6.157, 0.0], [-6.157, 6.157, 0.0], [-2.992, -0.396, 34.43]], "species": ["Ir", "Ir", "Ir", "Sn", "Sn", "Sn", "Sn", "Sn", "Sn", "Ir", "Ir", "Ir", "Ir", "Ir", "Ir", "Si", "Si", "Si", "Si", "Si", "Si", "Si", "Si", "Si", "C", "C", "C", "C", "C", "C", "C", "C", "Si", "Si", "Si", "Si", "Si", "Si", "Si", "Si", "C", "C", "C", "C", "C", "C", "C", "C", "Si", "Si", "Si", "Si", "Si", "Si", "Si", "Si", "C", "C", "C", "C", "C", "C", "C", "C", "Si", "Si", "Si", "Si", "Si", "Si", "Si", "Si", "C", "C", "C", "C", "C", "C", "C", "C", "Si", "Si", "Si", "Si", "Si", "Si", "Si", "Si", "C", "C", "C", "C", "C", "C", "C", "C", "Si", "Si", "Si", "Si", "Si", "Si", "Si", "Si", "C", "C", "C", "C", "C", "C", "C", "C", "Si", "Si", "Si", "Si", "Si", "Si", "Si", "Si", "C", "C", "C", "C", "C", "C", "C", "C", "Si", "Si", "Si", "Si", "Si", "Si", "Si", "Si", "C", "C", "C", "C", "C", "C", "C", "C", "Si", "Si", "Si", "Si", "Si", "Si", "Si", "Si", "C", "C", "C", "C", "C", "C", "C", "C", "Si", "Si", "Si", "Si", "Si", "Si", "Si", "Si", "Ir", "Ir", "Ir", "Ir", "Ir", "Sn", "Sn", "Sn", "Sn", "Sn", "Sn", "Ir", "Ir", "Ir", "Sn", "Sn", "Sn", "Ir", "Ir", "Ir", "Sn", "Sn", "Sn", "Ir", "Ir", "Ir", "Sn", "Sn", "Sn", "Ir", "Ir", "Ir", "Sn", "Sn", "Sn"], "cartesian_positions_angstrom": [[-3.919, 6.532, -14.786], [0.372, 6.618, -14.774], [4.588, 6.591, -14.637], [-1.518, 3.042, -13.786], [1.11, 9.143, -13.774], [2.352, 5.727, -13.423], [2.308, 2.758, -13.476], [-1.818, 6.388, -13.348], [-5.661, 5.816, -12.945], [-1.607, 10.346, -12.96], [-3.271, 4.5, -12.305], [0.02, 4.786, -12.246], [3.107, 7.75, -11.979], [0.18, 1.967, -12.004], [-0.12, 7.74, -11.965], [3.733, 5.516, -11.015], [-0.638, 9.799, -10.872], [-1.581, 4.611, -10.472], [1.542, 4.694, -10.384], [1.518, 10.708, -10.338], [-4.38, 7.717, -10.346], [-1.413, 1.655, -10.324], [-1.842, 7.6, -10.318], [1.519, 7.704, -10.278], [4.554, 6.221, -9.35], [-1.489, 9.163, -9.278], [-4.627, 6.135, -9.275], [1.587, 3.135, -9.263], [-1.594, 6.084, -9.256], [-1.521, 3.156, -9.243], [1.486, 6.178, -9.191], [1.584, 9.219, -9.163], [6.114, 6.128, -8.257], [3.127, 3.132, -8.209], [0.033, 3.106, -8.187], [3.065, 6.182, -8.175], [-0.051, 6.151, -8.162], [-3.108, 6.131, -8.159], [0.008, 9.206, -8.144], [-3.042, 3.093, -8.133], [-0.01, 1.527, -7.13], [-3.074, 7.714, -7.108], [-0.016, 10.778, -7.099], [3.098, 4.642, -7.084], [-0.001, 4.619, -7.064], [3.092, 7.702, -7.062], [-0.014, 7.682, -7.052], [-3.081, 4.621, -7.043], [1.535, 1.541, -6.022], [-1.525, 1.538, -5.995], [1.547, 4.621, -5.996], [1.525, 10.78, -5.991], [4.621, 4.628, -5.99], [-1.553, 7.699, -5.986], [1.54, 7.692, -5.985], [-1.536, 4.618, -5.974], [-1.536, 3.075, -4.894], [-1.542, 6.16, -4.891], [-4.621, 6.165, -4.906], [1.539, 3.076, -4.909], [1.543, 6.155, -4.895], [1.533, 9.238, -4.899], [-1.542, 9.241, -4.897], [4.623, 6.161, -4.894], [0.0, 0.0, -3.81], [0.0, 3.079, -3.81], [-3.079, 3.079, -3.81], [-3.079, 6.157, -3.81], [3.079, 3.079, -3.81], [3.079, 6.157, -3.81], [0.0, 6.157, -3.81], [0.0, 9.236, -3.81], [0.0, 1.539, -2.721], [0.0, 4.618, -2.721], [-3.079, 4.618, -2.721], [-3.079, 7.696, -2.721], [3.079, 4.618, -2.721], [3.079, 7.696, -2.721], [0.0, 7.696, -2.721], [0.0, 10.775, -2.721], [1.539, 10.775, -1.633], [1.539, 1.539, -1.633], [4.618, 7.696, -1.633], [-1.539, 4.618, -1.633], [-1.539, 7.696, -1.633], [4.618, 4.618, -1.633], [1.539, 4.618, -1.633], [1.539, 7.696, -1.633], [-4.618, 6.157, -0.544], [1.539, 3.079, -0.544], [-1.539, 3.079, -0.544], [-1.539, 6.157, -0.544], [-1.539, 9.236, -0.544], [4.618, 6.157, -0.544], [1.539, 6.157, -0.544], [1.539, 9.236, -0.544], [-3.079, 3.079, 0.544], [-3.079, 6.157, 0.544], [0.0, 0.0, 0.544], [0.0, 3.079, 0.544], [0.0, 6.157, 0.544], [0.0, 9.236, 0.544], [3.079, 3.079, 0.544], [3.079, 6.157, 0.544], [-3.079, 4.618, 1.633], [-3.079, 7.696, 1.633], [0.0, 1.539, 1.633], [0.0, 4.618, 1.633], [0.0, 7.696, 1.633], [0.0, 10.775, 1.633], [3.079, 4.618, 1.633], [3.079, 7.696, 1.633], [4.618, 7.696, 2.721], [-1.539, 4.618, 2.721], [-4.618, 4.618, 2.721], [1.539, 1.539, 2.721], [1.539, 4.618, 2.721], [1.539, 7.696, 2.721], [-1.539, 7.696, 2.721], [4.618, 4.618, 2.721], [-1.539, 3.079, 3.81], [-1.539, 6.157, 3.81], [-4.618, 6.157, 3.81], [1.539, 3.079, 3.81], [1.539, 6.157, 3.81], [1.539, 9.236, 3.81], [-1.539, 9.236, 3.81], [4.618, 6.157, 3.81], [-0.003, 0.004, 4.9], [-0.004, 3.071, 4.902], [-3.081, 3.076, 4.899], [-3.075, 6.16, 4.9], [3.084, 3.071, 4.902], [3.081, 6.158, 4.905], [-0.002, 6.157, 4.905], [0.003, 9.233, 4.899], [0.009, 10.775, 5.976], [-3.087, 4.617, 5.977], [-0.014, 4.612, 5.991], [3.094, 4.612, 5.991], [3.069, 7.699, 6.001], [-0.014, 1.537, 6.001], [0.008, 7.698, 5.999], [-3.064, 7.694, 6.001], [1.54, 4.6, 7.055], [1.54, 1.545, 7.079], [-4.618, 4.646, 7.07], [-1.505, 10.743, 7.081], [-1.572, 4.586, 7.082], [1.539, 7.727, 7.103], [4.595, 7.681, 7.109], [-1.515, 7.681, 7.109], [1.538, 3.086, 8.132], [1.538, 6.156, 8.159], [4.62, 6.127, 8.161], [-1.54, 6.128, 8.161], [-4.618, 6.17, 8.154], [1.539, 9.307, 8.184], [-1.486, 9.206, 8.207], [-1.593, 3.05, 8.206], [3.109, 5.719, 9.212], [-0.028, 5.721, 9.213], [-0.004, 3.214, 9.24], [3.083, 3.214, 9.24], [-0.006, 0.045, 9.256], [-3.07, 6.204, 9.255], [0.051, 9.273, 9.381], [3.029, 9.276, 9.38], [1.548, 7.224, 10.245], [0.087, 1.61, 10.978], [-3.161, 7.768, 10.978], [-2.899, 4.814, 11.13], [-0.175, 10.969, 11.132], [3.884, 6.851, 11.94], [-0.795, 6.85, 11.933], [1.545, 9.154, 12.02], [3.655, 3.89, 12.104], [-0.572, 3.893, 12.098], [-4.612, 6.257, 12.607], [1.535, 2.826, 13.35], [-0.558, 9.004, 13.566], [-2.51, 2.873, 13.57], [-0.55, 11.209, 14.931], [-2.498, 5.06, 14.961], [1.529, 5.017, 14.766], [-4.617, 6.771, 15.132], [-0.486, 6.733, 14.933], [3.576, 6.725, 14.866], [-0.497, 2.218, 15.283], [-2.589, 8.392, 15.248], [1.551, 8.393, 15.268], [3.49, 4.51, 16.544], [1.562, 10.68, 16.545], [-0.405, 4.476, 16.591], [-4.666, 6.791, 17.926], [-0.448, 6.75, 17.858], [3.512, 6.79, 17.786], [-2.517, 8.422, 18.074], [1.533, 8.462, 18.06], [-0.569, 2.271, 18.187], [1.566, 3.964, 18.42], [-0.535, 10.19, 18.128], [-2.544, 4.049, 18.23]]}, "structure_relaxed_in_r2scan": {"lattice_angstrom": [[6.157, 6.157, 0.0], [-6.157, 6.157, 0.0], [-2.947, -0.428, 34.424]], "species": ["Ir", "Ir", "Ir", "Sn", "Sn", "Sn", "Sn", "Sn", "Sn", "Ir", "Ir", "Ir", "Ir", "Ir", "Ir", "Si", "Si", "Si", "Si", "Si", "Si", "Si", "Si", "Si", "C", "C", "C", "C", "C", "C", "C", "C", "Si", "Si", "Si", "Si", "Si", "Si", "Si", "Si", "C", "C", "C", "C", "C", "C", "C", "C", "Si", "Si", "Si", "Si", "Si", "Si", "Si", "Si", "C", "C", "C", "C", "C", "C", "C", "C", "Si", "Si", "Si", "Si", "Si", "Si", "Si", "Si", "C", "C", "C", "C", "C", "C", "C", "C", "Si", "Si", "Si", "Si", "Si", "Si", "Si", "Si", "C", "C", "C", "C", "C", "C", "C", "C", "Si", "Si", "Si", "Si", "Si", "Si", "Si", "Si", "C", "C", "C", "C", "C", "C", "C", "C", "Si", "Si", "Si", "Si", "Si", "Si", "Si", "Si", "C", "C", "C", "C", "C", "C", "C", "C", "Si", "Si", "Si", "Si", "Si", "Si", "Si", "Si", "C", "C", "C", "C", "C", "C", "C", "C", "Si", "Si", "Si", "Si", "Si", "Si", "Si", "Si", "C", "C", "C", "C", "C", "C", "C", "C", "Si", "Si", "Si", "Si", "Si", "Si", "Si", "Si", "Ir", "Ir", "Ir", "Ir", "Ir", "Sn", "Sn", "Sn", "Sn", "Sn", "Sn", "Ir", "Ir", "Ir", "Sn", "Sn", "Sn", "Ir", "Ir", "Ir", "Sn", "Sn", "Sn", "Ir", "Ir", "Ir", "Sn", "Sn", "Sn", "Ir", "Ir", "Ir", "Sn", "Sn", "Sn"], "cartesian_positions_angstrom": [[-3.905, 6.642, -14.806], [0.362, 6.695, -14.728], [4.533, 6.62, -14.653], [-1.535, 3.053, -13.769], [1.061, 9.238, -13.728], [2.324, 5.742, -13.379], [2.309, 2.802, -13.416], [-1.858, 6.4, -13.299], [-5.64, 5.92, -12.936], [-1.582, 10.428, -12.984], [-3.268, 4.513, -12.288], [0.025, 4.808, -12.251], [3.114, 7.766, -11.97], [0.175, 2.061, -11.945], [-0.114, 7.743, -11.978], [3.704, 5.518, -10.995], [-0.643, 9.814, -10.88], [-1.581, 4.609, -10.454], [1.542, 4.682, -10.369], [1.516, 10.717, -10.333], [-4.358, 7.705, -10.329], [-1.426, 1.627, -10.3], [-1.827, 7.606, -10.298], [1.511, 7.708, -10.274], [4.563, 6.207, -9.339], [-1.492, 9.174, -9.282], [-4.614, 6.131, -9.266], [1.58, 3.128, -9.257], [-1.584, 6.078, -9.256], [-1.523, 3.142, -9.243], [1.481, 6.182, -9.198], [1.584, 9.213, -9.167], [6.131, 6.12, -8.242], [3.124, 3.135, -8.202], [0.031, 3.097, -8.178], [3.06, 6.18, -8.163], [-0.048, 6.147, -8.156], [-3.097, 6.122, -8.151], [0.008, 9.202, -8.137], [-3.048, 3.082, -8.126], [-0.01, 1.522, -7.121], [-3.069, 7.712, -7.107], [-0.012, 10.769, -7.092], [3.095, 4.641, -7.078], [-0.0, 4.615, -7.061], [3.092, 7.696, -7.054], [-0.014, 7.678, -7.05], [-3.078, 4.613, -7.04], [1.539, 1.537, -6.02], [-1.526, 1.533, -5.99], [1.546, 4.619, -5.991], [1.528, 10.774, -5.987], [4.622, 4.624, -5.987], [-1.551, 7.697, -5.984], [1.538, 7.689, -5.98], [-1.536, 4.614, -5.972], [-1.535, 3.072, -4.892], [-1.541, 6.158, -4.89], [-4.62, 6.162, -4.905], [1.539, 3.073, -4.908], [1.542, 6.153, -4.892], [1.534, 9.234, -4.896], [-1.542, 9.24, -4.895], [4.624, 6.157, -4.892], [0.0, 0.0, -3.81], [0.0, 3.079, -3.81], [-3.079, 3.079, -3.81], [-3.079, 6.157, -3.81], [3.079, 3.079, -3.81], [3.079, 6.157, -3.81], [0.0, 6.157, -3.81], [0.0, 9.236, -3.81], [0.0, 1.539, -2.721], [0.0, 4.618, -2.721], [-3.079, 4.618, -2.721], [-3.079, 7.696, -2.721], [3.079, 4.618, -2.721], [3.079, 7.696, -2.721], [0.0, 7.696, -2.721], [0.0, 10.775, -2.721], [1.539, 10.775, -1.633], [1.539, 1.539, -1.633], [4.618, 7.696, -1.633], [-1.539, 4.618, -1.633], [-1.539, 7.696, -1.633], [4.618, 4.618, -1.633], [1.539, 4.618, -1.633], [1.539, 7.696, -1.633], [-4.618, 6.157, -0.544], [1.539, 3.079, -0.544], [-1.539, 3.079, -0.544], [-1.539, 6.157, -0.544], [-1.539, 9.236, -0.544], [4.618, 6.157, -0.544], [1.539, 6.157, -0.544], [1.539, 9.236, -0.544], [-3.079, 3.079, 0.544], [-3.079, 6.157, 0.544], [0.0, 0.0, 0.544], [0.0, 3.079, 0.544], [0.0, 6.157, 0.544], [0.0, 9.236, 0.544], [3.079, 3.079, 0.544], [3.079, 6.157, 0.544], [-3.079, 4.618, 1.633], [-3.079, 7.696, 1.633], [0.0, 1.539, 1.633], [0.0, 4.618, 1.633], [0.0, 7.696, 1.633], [0.0, 10.775, 1.633], [3.079, 4.618, 1.633], [3.079, 7.696, 1.633], [4.618, 7.696, 2.721], [-1.539, 4.618, 2.721], [-4.618, 4.618, 2.721], [1.539, 1.539, 2.721], [1.539, 4.618, 2.721], [1.539, 7.696, 2.721], [-1.539, 7.696, 2.721], [4.618, 4.618, 2.721], [-1.539, 3.079, 3.81], [-1.539, 6.157, 3.81], [-4.618, 6.157, 3.81], [1.539, 3.079, 3.81], [1.539, 6.157, 3.81], [1.539, 9.236, 3.81], [-1.539, 9.236, 3.81], [4.618, 6.157, 3.81], [-0.002, 0.007, 4.896], [-0.004, 3.07, 4.899], [-3.081, 3.077, 4.894], [-3.077, 6.164, 4.896], [3.083, 3.07, 4.899], [3.081, 6.159, 4.901], [-0.002, 6.159, 4.901], [0.002, 9.234, 4.894], [0.01, 10.778, 5.972], [-3.089, 4.621, 5.972], [-0.014, 4.611, 5.988], [3.093, 4.611, 5.988], [3.073, 7.702, 5.992], [-0.014, 1.536, 6.0], [0.006, 7.702, 5.992], [-3.065, 7.693, 6.0], [1.539, 4.589, 7.045], [1.539, 1.535, 7.079], [-4.618, 4.653, 7.066], [-1.502, 10.747, 7.068], [-1.577, 4.59, 7.068], [1.539, 7.731, 7.083], [4.593, 7.686, 7.104], [-1.515, 7.686, 7.103], [1.539, 3.079, 8.129], [1.539, 6.165, 8.129], [4.625, 6.127, 8.161], [-1.545, 6.127, 8.16], [-4.617, 6.172, 8.169], [1.539, 9.294, 8.18], [-1.484, 9.214, 8.194], [-1.596, 3.058, 8.194], [3.092, 5.715, 9.166], [-0.014, 5.716, 9.166], [-0.006, 3.183, 9.232], [3.083, 3.182, 9.233], [-0.012, 0.036, 9.272], [-3.064, 6.195, 9.272], [0.037, 9.33, 9.346], [3.04, 9.333, 9.346], [1.538, 7.162, 10.265], [0.1, 1.606, 10.982], [-3.169, 7.761, 10.986], [-2.952, 4.776, 11.153], [-0.126, 10.93, 11.149], [3.908, 6.868, 11.908], [-0.824, 6.86, 11.93], [1.539, 9.081, 12.043], [3.662, 3.875, 12.075], [-0.585, 3.87, 12.076], [-4.617, 6.286, 12.651], [1.538, 2.834, 13.389], [-0.572, 8.98, 13.595], [-2.51, 2.819, 13.595], [-0.552, 11.215, 14.899], [-2.518, 5.051, 14.916], [1.54, 5.044, 14.776], [-4.626, 6.745, 15.195], [-0.497, 6.728, 14.952], [3.586, 6.748, 14.952], [-0.458, 2.254, 15.311], [-2.617, 8.396, 15.288], [1.534, 8.403, 15.275], [3.495, 4.524, 16.552], [1.552, 10.679, 16.571], [-0.419, 4.535, 16.59], [-4.64, 6.8, 17.954], [-0.424, 6.792, 17.887], [3.502, 6.798, 17.81], [-2.521, 8.444, 18.113], [1.56, 8.514, 18.069], [-0.572, 2.301, 18.17], [1.556, 3.962, 18.384], [-0.551, 10.219, 18.146], [-2.52, 4.093, 18.233]]}}], "notes_on_the_results": {"notes": ["the search could add or remove atoms at the chemical potentials given, as if from a reservoir, and the interface energy includes what that gained; had the two crystals been their only source, with pure elements left over, the same cells would give 1.51 J/m², or less if those elements reacted in turn"]}, "run_times": ["structure search with the learned potential PET-MAD (203 atoms): 973 s on 16 vCPUs (AMD EPYC).", "r²SCAN relaxation in our DFT code (203 atoms): 238 s on 16 vCPUs (Intel Xeon).", "r²SCAN single point in our DFT code (203 atoms): 1,505 s on 16 vCPUs (Intel Xeon)."]}